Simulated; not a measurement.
{"material": "amorphous SiO₂/largely crystalline HfO₂ with an oxide layer of 50% Ta and 50% Zr, at 10.9×10¹⁴ cations/cm²", "family": "thinner and thicker dipole layers between amorphous silica and largely crystalline hafnia", "design": {"dopant": "Ta", "codopant": "Zr", "share": 50, "cations": 12}, "added_cations_1e14_per_cm2": {"Ta": 5.44, "Zr": 5.44}, "method": "Learned potentials made this structure. NEP89 quenched the two films, and PET-MAD relaxed them, and then, with every mass set to 25 u, melted the middle of the stack at 5000 K, held it at 3200 K for 4.5 ps, cooled it to 1400 K in 9 ps and then to 100 K, and relaxed it. r²SCAN at 500 eV (PAW, Γ point, dipole correction) then relaxed it for up to 12 steps, towards 0.12 eV/Å. Atoms tagged 0 stayed where the potentials put them, and those tagged 2 moved as one body. The undoped stacks' and crystalline oxides' values were calculated beforehand in the DFT code, with the same PAW files. A threshold shift is the vacuum step of a blank, which is the same stack with a layer of HfO₂, less this stack's. The blank's layer has as many cations as this one. What HSE06 adds to the blank is taken from a blank with eight. No cell was tested for whether bonds still join the silica to the hafnia.", "check_against_measurements": "At this dose the method failed its check. With La, Al and Y, mean shifts from the blank were 0.37 V off, where predicting no shift gives 0.29, though the three came out in the measured order. From the stack with no layer, which wasn't the check's zero, they were 0.20 V off. The measured values were interpolated or scaled from other doses, and the other elements and quantities are unchecked at this one. Measured with Ta alone, in other stacks: about +0.1 V from a cap of unknown dose (Sato et al., VLSI Symposium 2008). No measured shift was compared for Zr.", "limits": "There is no silicon channel, gate metal or fixed charge, and the layer was put at the interface by hand. The potentials have no explicit long-range electrostatics. PET-MAD's energies favour large dipoles more than r²SCAN's do, so it probably exaggerates differences between layers. The slab's free faces can set its gap. The melt's height is fixed by an assumed volume for each oxide, which the added thickness mostly repeats.", "note": "This is one small glass. Its step scatters from glass to glass by 0.6 to 1.2 V, depending on the layer, so only the mean of many is a prediction. A state's shares are as the DFT code divides it among the atoms, and another division would give other shares.", "zero_of_the_shifts": "The blank only adds HfO₂ to HfO₂, which should shift nothing, yet its vacuum step lies 0.41 ± 0.05 V from that of the stack with no layer, for an unknown cause. So the zero of these shifts is unsure by about that much, and those from the blank were mostly more negative than the measured ones. This layer's mean shift is negative from the blank and positive from the stack with no layer, so the calculation doesn't show which way it moves a threshold.", "threshold_shift_of_all_cells_V": {"mean": -0.177, "standard_error": 0.065, "cells": 128, "mean_from_the_stack_with_no_layer": 0.232}, "r2SCAN": {"vacuum_step_hafnia_less_silica_eV": -1.467, "slab_gap_eV": 4.191, "highest_filled_state_shares": {"Si": 0.0, "O": 0.95, "Hf": 0.04, "Ta": 0.0, "Zr": 0.0}, "lowest_empty_state_shares": {"Si": 0.0, "O": 0.35, "Hf": 0.06, "Ta": 0.37, "Zr": 0.21}, "threshold_shift_V": -0.196, "largest_force_left_eV_per_angstrom": 0.782, "dopants": {"Ta": {"effective_coordination_number": 4.9, "oxygen_bond_angstrom": 1.928, "share_of_its_oxygens_on_Si": 0.3, "share_of_its_oxygens_on_Hf": 0.3}, "Zr": {"effective_coordination_number": 5.1, "oxygen_bond_angstrom": 2.073, "share_of_its_oxygens_on_Si": 0.11, "share_of_its_oxygens_on_Hf": 0.44}}, "Si_O_Si_bridges": 41, "oxygens_on_one_Si": 14, "O_O_bonds": 0}, "structure_from_the_learned_potentials": {"cell_angstrom": [10.5, 10.5, 31.0], "elements": "Si O O Si O O O O O O O O O O Si O O O O Si O Si O Si O O O Si O O Si O Si Si O O O O O Si O O Si Si Si Si Si O O O O O O Si Si O O O Si Si Si Si O O O O O O Si Si O O O O O Hf O O Hf Hf O O O Hf Hf O Hf O Hf O O Hf O O O O O O O O O O Hf Hf O Hf O Hf Hf Hf O O Hf O O O O O O O O Hf O O O O O O Hf O O Hf O Hf Hf O Hf O Hf Hf Hf O O O O Ta O O O O O O O O O Ta O Zr Zr Zr Ta O Ta O O O O Zr O Zr O O Ta O Ta Zr O O O O O O O", "tags": "011000001100101101111111010100100110011011101011111001101100001100000110122221121212221222111222221221211121111121112211121121211222111122212122111111111111111111111111111111111111111", "positions_angstrom": [[5.218, 5.362, 8.031], [1.589, 6.323, 11.562], [8.419, 3.671, 9.443], [4.324, 3.213, 6.142], [1.137, 1.319, 5.958], [6.629, 0.207, 6.16], [0.399, 10.289, 8.112], [4.559, 6.758, 7.472], [2.808, 5.024, 9.676], [2.006, 2.88, 12.878], [2.836, 3.386, 5.5], [2.194, 7.564, 6.688], [0.898, 8.235, 9.973], [7.838, 1.337, 8.277], [2.0, 3.608, 9.286], [9.821, 6.039, 10.017], [4.456, 1.588, 6.27], [8.962, 8.96, 9.897], [5.645, 8.64, 9.874], [9.967, 1.177, 11.777], [5.636, 5.702, 9.536], [4.505, 9.71, 9.436], [9.997, 0.006, 12.91], [5.996, 2.004, 12.096], [0.028, 6.51, 5.539], [7.421, 0.152, 14.55], [10.154, 7.907, 7.693], [0.295, 7.01, 10.893], [5.563, 3.87, 5.266], [4.366, 4.037, 7.564], [3.475, 3.513, 13.18], [4.326, 9.26, 6.319], [7.028, 4.199, 5.968], [9.646, 4.697, 9.131], [9.708, 7.591, 11.964], [3.38, 8.829, 8.684], [7.637, 2.713, 6.176], [3.746, 10.498, 10.64], [6.029, 0.414, 12.255], [1.472, 2.885, 6.236], [4.201, 6.96, 11.116], [0.845, 0.95, 10.934], [6.552, 9.877, 13.389], [0.607, 7.782, 6.369], [3.064, 5.788, 11.127], [0.201, 0.11, 6.49], [8.339, 8.217, 11.29], [6.757, 2.688, 13.341], [9.947, 2.613, 12.531], [5.931, 4.606, 16.573], [2.126, 10.269, 15.717], [1.792, 2.91, 7.828], [9.182, 0.542, 6.179], [5.68, 7.094, 10.402], [7.872, 2.155, 9.707], [9.522, 5.233, 7.589], [6.473, 2.362, 10.573], [2.755, 2.538, 10.197], [10.381, 8.952, 8.925], [7.81, 1.194, 6.676], [5.103, 0.162, 6.712], [3.623, 8.076, 7.258], [0.442, 3.859, 9.627], [8.769, 1.234, 10.704], [5.194, 0.178, 8.32], [0.514, 9.245, 5.655], [6.644, 5.122, 7.263], [0.252, 3.848, 5.763], [9.777, 5.136, 6.002], [8.985, 2.656, 18.162], [3.621, 4.862, 12.334], [8.309, 4.967, 5.28], [9.056, 2.257, 19.766], [5.492, 8.407, 23.91], [5.494, 5.688, 23.725], [1.996, 6.943, 25.307], [1.995, 5.689, 23.725], [7.179, 1.805, 21.616], [9.13, 5.736, 21.648], [5.49, 1.687, 25.298], [7.254, 9.724, 21.98], [3.74, 0.394, 25.663], [5.804, 7.618, 20.754], [7.241, 9.525, 24.196], [0.243, 4.28, 24.213], [1.99, 3.162, 23.916], [3.934, 8.56, 20.351], [7.239, 2.835, 25.733], [8.989, 1.687, 25.301], [8.992, 3.166, 23.92], [9.73, 8.076, 18.345], [3.781, 3.25, 20.164], [8.448, 4.12, 17.802], [7.241, 8.089, 25.729], [1.986, 0.439, 23.712], [8.996, 5.694, 23.731], [8.989, 0.44, 23.712], [1.994, 8.409, 23.909], [9.995, 8.626, 15.537], [0.24, 2.834, 25.734], [5.49, 0.436, 23.711], [7.344, 9.574, 17.95], [3.742, 4.277, 24.205], [2.011, 0.562, 21.535], [0.275, 4.412, 22.065], [5.378, 5.77, 21.544], [3.744, 8.091, 25.728], [1.927, 5.816, 21.556], [9.234, 5.995, 18.2], [0.411, 3.147, 20.269], [8.709, 7.391, 20.634], [3.69, 4.492, 22.083], [5.493, 6.941, 25.308], [4.607, 9.987, 17.023], [7.192, 6.741, 18.529], [2.022, 1.926, 19.997], [7.239, 0.393, 25.668], [3.746, 5.646, 25.68], [5.341, 7.419, 16.057], [9.026, 9.932, 20.048], [3.814, 9.797, 22.056], [3.743, 9.526, 24.192], [7.261, 5.011, 21.997], [5.106, 4.72, 19.961], [7.243, 5.646, 25.686], [3.529, 7.022, 21.556], [8.993, 8.412, 23.918], [0.242, 9.778, 22.028], [8.895, 0.773, 21.553], [5.493, 3.162, 23.914], [0.25, 5.647, 25.688], [1.989, 1.687, 25.3], [2.064, 4.462, 20.017], [5.632, 0.638, 21.673], [7.476, 2.034, 15.096], [0.325, 7.049, 21.868], [0.244, 9.528, 24.194], [0.238, 0.393, 25.669], [8.995, 6.944, 25.314], [0.144, 8.488, 20.382], [7.242, 4.28, 24.21], [2.043, 9.488, 20.212], [3.74, 2.835, 25.729], [0.247, 8.09, 25.727], [1.505, 8.192, 14.049], [0.751, 9.914, 14.306], [0.414, 5.301, 14.171], [4.996, 2.256, 18.74], [3.79, 7.506, 18.616], [8.381, 6.371, 16.205], [2.938, 1.905, 17.224], [7.598, 8.991, 12.514], [5.504, 10.084, 19.839], [0.548, 5.922, 17.217], [1.439, 6.928, 19.627], [2.413, 6.369, 18.026], [1.213, 2.691, 15.403], [0.564, 6.924, 15.361], [5.921, 0.657, 17.881], [4.325, 3.31, 16.646], [1.237, 1.328, 16.843], [9.765, 4.974, 19.86], [0.167, 3.45, 14.095], [5.209, 9.252, 14.079], [8.171, 1.485, 17.304], [2.14, 0.192, 13.123], [0.141, 2.674, 17.926], [7.328, 8.652, 19.851], [4.362, 2.338, 12.346], [9.333, 9.757, 17.211], [9.064, 3.254, 15.008], [2.436, 7.337, 16.318], [2.599, 1.189, 11.569], [0.211, 1.765, 21.735], [6.606, 6.296, 16.785], [3.946, 8.885, 15.612], [0.443, 0.038, 18.043], [3.88, 3.63, 14.711], [7.202, 7.06, 10.98], [3.284, 4.769, 17.656], [10.22, 0.578, 15.623], [3.973, 1.799, 21.55], [5.787, 1.88, 16.167]]}, "structure_after_r2SCAN": {"cell_angstrom": [10.5, 10.5, 31.0], "elements": "Si O O Si O O O O O O O O O O Si O O O O Si O Si O Si O O O Si O O Si O Si Si O O O O O Si O O Si Si Si Si Si O O O O O O Si Si O O O Si Si Si Si O O O O O O Si Si O O O O O Hf O O Hf Hf O O O Hf Hf O Hf O Hf O O Hf O O O O O O O O O O Hf Hf O Hf O Hf Hf Hf O O Hf O O O O O O O O Hf O O O O O O Hf O O Hf O Hf Hf O Hf O Hf Hf Hf O O O O Ta O O O O O O O O O Ta O Zr Zr Zr Ta O Ta O O O O Zr O Zr O O Ta O Ta Zr O O O O O O O", "tags": "011000001100101101111111010100100110011011101011111001101100001100000110122221121212221222111222221221211121111121112211121121211222111122212122111111111111111111111111111111111111111", "positions_angstrom": [[5.218, 5.362, 8.031], [1.689, 6.308, 11.458], [8.576, 3.642, 9.427], [4.324, 3.213, 6.142], [1.137, 1.319, 5.958], [6.629, 0.207, 6.16], [0.399, 10.289, 8.112], [4.559, 6.758, 7.472], [2.914, 5.108, 9.533], [2.219, 2.966, 12.642], [2.836, 3.386, 5.5], [2.194, 7.564, 6.688], [0.93, 8.261, 9.956], [7.838, 1.337, 8.277], [2.118, 3.668, 9.224], [9.875, 6.07, 9.974], [4.456, 1.588, 6.27], [8.996, 8.957, 9.901], [5.761, 8.621, 9.726], [10.184, 1.138, 11.673], [5.701, 5.711, 9.525], [4.566, 9.662, 9.4], [10.284, -0.098, 12.729], [6.199, 2.057, 12.012], [0.028, 6.51, 5.539], [7.798, 0.468, 14.405], [10.154, 7.907, 7.693], [0.373, 7.007, 10.859], [5.563, 3.87, 5.266], [4.366, 4.037, 7.564], [3.692, 3.567, 12.915], [4.326, 9.26, 6.319], [7.028, 4.199, 5.968], [9.753, 4.71, 9.12], [9.786, 7.526, 11.952], [3.38, 8.829, 8.684], [7.637, 2.713, 6.176], [3.921, 10.457, 10.65], [6.248, 0.481, 12.263], [1.472, 2.885, 6.236], [4.256, 7.086, 11.007], [1.053, 0.982, 10.786], [6.883, 10.021, 13.414], [0.607, 7.782, 6.369], [3.168, 5.87, 10.982], [0.201, 0.11, 6.49], [8.436, 8.212, 11.306], [6.95, 2.881, 13.179], [10.159, 2.524, 12.498], [6.74, 4.188, 15.78], [2.611, 10.147, 15.52], [1.792, 2.91, 7.828], [9.182, 0.542, 6.179], [5.766, 7.12, 10.353], [8.018, 2.139, 9.674], [9.522, 5.233, 7.589], [6.62, 2.363, 10.485], [2.98, 2.599, 10.041], [10.381, 8.952, 8.925], [7.81, 1.194, 6.676], [5.103, 0.162, 6.712], [3.623, 8.076, 7.258], [0.584, 3.941, 9.651], [8.949, 1.216, 10.64], [5.194, 0.178, 8.32], [0.514, 9.245, 5.655], [6.644, 5.122, 7.263], [0.252, 3.848, 5.763], [9.777, 5.136, 6.002], [9.452, 2.615, 17.918], [3.846, 4.922, 12.098], [8.309, 4.967, 5.28], [9.574, 2.107, 19.499], [6.128, 8.119, 23.508], [6.129, 5.4, 23.323], [2.631, 6.655, 24.905], [2.63, 5.401, 23.323], [7.769, 1.513, 21.323], [9.786, 5.473, 21.252], [6.126, 1.399, 24.897], [7.858, 9.415, 21.551], [4.376, 0.106, 25.261], [6.397, 7.299, 20.262], [7.877, 9.237, 23.794], [0.878, 3.992, 23.811], [2.625, 2.874, 23.515], [4.527, 8.303, 19.896], [7.874, 2.546, 25.331], [9.625, 1.399, 24.899], [9.627, 2.878, 23.518], [10.536, 7.951, 17.907], [4.374, 2.971, 19.938], [8.871, 4.098, 17.642], [7.877, 7.801, 25.327], [2.621, 0.151, 23.31], [9.632, 5.406, 23.33], [9.624, 0.152, 23.31], [2.63, 8.121, 23.507], [10.289, 8.667, 15.32], [0.875, 2.546, 25.332], [6.126, 0.148, 23.309], [7.951, 9.439, 17.713], [4.377, 3.989, 23.804], [2.632, 0.313, 21.173], [0.893, 4.155, 21.69], [6.009, 5.5, 21.121], [4.379, 7.803, 25.326], [2.538, 5.562, 21.159], [9.782, 5.913, 18.03], [1.041, 2.882, 19.841], [9.34, 6.989, 19.955], [4.326, 4.23, 21.704], [6.128, 6.653, 24.906], [5.11, 9.899, 16.931], [7.738, 6.56, 17.995], [2.676, 1.673, 19.643], [7.874, 0.105, 25.266], [4.381, 5.358, 25.278], [6.021, 7.105, 15.712], [9.668, 9.672, 19.688], [4.438, 9.478, 21.64], [4.378, 9.238, 23.79], [7.901, 4.773, 21.574], [5.694, 4.462, 19.557], [7.879, 5.358, 25.284], [4.153, 6.741, 21.092], [9.629, 8.124, 23.516], [0.874, 9.52, 21.648], [9.512, 0.556, 21.178], [6.128, 2.873, 23.512], [0.886, 5.359, 25.287], [2.624, 1.399, 24.898], [2.692, 4.195, 19.652], [6.19, 0.384, 21.284], [7.682, 2.375, 14.951], [0.909, 6.813, 21.451], [0.879, 9.24, 23.792], [0.873, 0.104, 25.267], [9.631, 6.656, 24.912], [0.807, 8.298, 19.98], [7.877, 3.992, 23.809], [2.656, 9.264, 19.824], [4.375, 2.547, 25.327], [0.882, 7.802, 25.326], [1.6, 8.114, 13.729], [1.073, 9.854, 14.095], [0.84, 5.224, 13.922], [5.665, 1.904, 18.772], [4.239, 7.611, 17.942], [9.11, 6.236, 15.732], [3.473, 1.992, 17.05], [7.842, 9.061, 12.542], [6.081, 9.764, 19.518], [1.057, 5.707, 16.915], [2.132, 6.733, 19.28], [2.874, 6.292, 17.546], [1.691, 2.616, 15.194], [0.733, 6.849, 15.118], [6.505, 0.552, 17.651], [4.763, 3.301, 16.218], [1.841, 1.179, 16.57], [10.507, 4.743, 19.496], [0.527, 3.39, 13.981], [5.634, 9.299, 14.172], [8.555, 1.5, 17.077], [2.382, 0.304, 13.0], [0.61, 2.592, 17.661], [7.884, 8.454, 19.53], [4.576, 2.38, 12.179], [9.901, 9.737, 17.028], [9.471, 3.308, 14.989], [2.756, 7.247, 15.874], [2.794, 1.262, 11.429], [0.83, 1.498, 21.326], [7.331, 5.95, 16.262], [4.498, 8.638, 15.69], [1.046, 0.018, 17.86], [4.139, 3.737, 14.429], [7.233, 7.105, 11.05], [4.001, 4.87, 17.249], [10.729, 0.552, 15.483], [4.509, 1.517, 21.358], [6.019, 1.723, 16.004]]}, "run_times": ["melt and quench of 2 cells with the learned potential PET-MAD, 64 runs (183 atoms): 2,191 to 5,471 s each on 4 vCPUs (AMD EPYC, Intel Xeon).", "r²SCAN relaxation, 128 runs (183 atoms): 156 to 1,100 s each on 16 vCPUs (AMD EPYC, Intel Xeon).", "HSE06 single point, 4 runs (183 atoms): 549 to 808 s each on 16 vCPUs (AMD EPYC)."]}